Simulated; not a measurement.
{"formula": "MgTi2O5", "space_group": "Cmcm", "property": "the elastic constants, and the bulk, shear and Young's moduli", "method": {"name": "small strains, starting from the crystal as relaxed in rVV10", "program": "VASP 6.6.1", "run_in": "rVV10", "as_run": ["VASP strained the relaxed crystal, in rVV10."], "in_general": "The cell is strained slightly along each independent direction, its atoms are relaxed, and the elastic constants are read from the stresses, in the ground state's own method and magnetic order. The moduli are Hill's means for a dense polycrystal at 0 K. They say how a perfect crystal gives at first, and nothing of when it yields or breaks. Our DFT code, VASP or ABINIT gives the forces and stresses, and our own scripts fit the constants to them. Outside our DFT code they also relax the atoms, and they correct VASP's stress for its cutoff.", "caveats": ["Real samples have Mg and Ti partly exchanged. This is the fully ordered structure."]}, "notes": ["VASP strained the relaxed crystal, in rVV10."], "values": {"bulk_modulus_in_GPa": 162, "shear_modulus_in_GPa": 71, "Young's_modulus_in_GPa": 187}, "structure": {"cell": {"a": 3.758, "b": 9.836, "c": 10.135}, "sites": [["Mg", "4c", 0, 0.1951, 0.25], ["Ti", "8f", 0, 0.1324, 0.5678], ["O", "4c", 0, 0.7826, 0.25], ["O", "8f", 0, 0.0465, 0.1134], ["O", "8f", 0, 0.3142, 0.0624]], "relaxed_in": "rVV10", "starting_structure": "a calculated one from the Materials Project"}, "notes_on_the_results": {"notes": ["Elastic constants in GPa (atoms relaxed under strains of about 1%, x along a and y in the plane of a and b): C₁₁ = 302, C₁₂ = 146, C₁₃ = 104, C₂₂ = 266, C₂₃ = 86.5, C₃₃ = 243, C₄₄ = 73.3, C₅₅ = 80.2, C₆₆ = 51.4.", "A polycrystal, by Hill's mean: bulk modulus 162 GPa, shear modulus 71.3 GPa, Young's modulus 187 GPa, Poisson's ratio 0.31."]}, "run_times": {"this_calculation": ["The learned potential PET-OMat, finite-difference Hessian to precondition DFT's relaxation, 7 runs (16 atoms): 10 to 13 s each on 4 vCPUs (Intel Xeon), summing to 77 s.", "VASP, rVV10 relaxation in a fixed cell for the elastic constants, 7 runs (16 atoms, 96 k-points): from 2.6 min (2 steps) to 5.3 min (3 steps) on 32 vCPUs, summing to 25 min.", "Together these used 14 vCPU-hours."]}}